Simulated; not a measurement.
{"step": "SiHCH3* → SiCH3* + H*", "face": "hexagonal MoSi₂(10-11)", "about": "Part of a network of reactions for the thermal atomic layer deposition of MoSi2 on itself. The slab was cut from the crystal at rev-vdW-DF2's lattice (a = 4.612, c = 6.600 Å), and is 6.8 Å thick, with its lowest 45% of atoms held and Si outermost. In rev-vdW-DF2 it had the lowest surface energy, by only 0.7%, of 24 endings of 6 low-index faces that aren't polar, each in its smallest cell, at chemical potentials midway between those of the film's equilibria with its two neighbouring solids. In rev-vdW-DF2's tests of this slab with Cl, CO and an adatom, a finer k-mesh than the energies' moved an energy of adsorption by up to 0.02 eV (1.5%), a wider cell (where the site was the same) by 0.02 eV (1.3%), and more held layers by 0.03 eV (2.0%), where the percentages are of those energies' mean size. The solid MoSi2 of a cycle's reactions is the usual form, against which this one's static energy is +0.028 eV an atom in rev-vdW-DF2. The film is taken to be this form of the crystal, though it may grow in another, or be amorphous.", "method": "Plane-wave PAW DFT in our DFT code. rev-vdW-DF2 made the structures and vibrations, from starts that learned potentials proposed, and r²SCAN+rVV10, optB88-vdW and RPBE are single points on those structures. optB88-vdW is close kin to rev-vdW-DF2, so their agreement shows little, and RPBE has no dispersion, so it binds large fragments too weakly. A star marks what is adsorbed. Each fragment is alone in its cell on a clean face, where a film that grows is crowded and rough. Energies are electronic, with no zero-point energy unless they say so. The slab is Mo18Si42, with its lowest 27 atoms held, in a cell of 1.07 nm² by 22.5 Å, with a dipole correction. Its k-mesh is 2×2 shifted for structures and 3×3 for energies, which are extrapolated from a Gaussian smearing of 0.2 eV. Each energy had a search for lower electronic states. rev-vdW-DF2's also tested for a magnet, and the other methods have spin only where it found one. Wavenumbers are with the slab held still, so by the reduced mass the stretch of a bond to one of its atoms is too low, by up to about half where that atom is much the lighter. Reactants and products are each at their lowest found, and apart, from runs that aren't among those timed here. Atoms count as bonded within 1.22 times the sum of their covalent radii plus 0.1 Å, and hollows of different stacking aren't told apart.", "search": "The learned potential PET-MAD began 18 scans and 40 guesses with the bonds half made, and refined the lowest, which it also tried at 24 other places. Another learned potential climbed from 32 copies of the lowest tops. DFT tried 3 of the lowest paths, and a lower one may exist. Moves between sites and conformers are taken to be faster than the step. One calculator jumped between all these structures, which is the likely cause of any warning on its trajectory's energy.", "known_errors": ["Against 15 barriers of small molecules on Ru, Rh, Ir and NiAl, derived from measurements (three are those of functionals that match molecular beams, one of them RPBE), the mean absolute error was 0.41 eV (46% of the mean size) in rev-vdW-DF2, 0.50 (55%) in r²SCAN+rVV10, 0.35 (39%) in optB88-vdW and 0.16 (18%) in RPBE. On average rev-vdW-DF2 put the 7 from the gas 0.56 eV (77%) too low, the 5 splittings on the surface 0.29 eV (31%) too low and the 3 recombinations 0.28 eV (22%) too high. In rev-vdW-DF2, 29 differences between them of over 0.2 eV (0.87 on average) were 58% off, and 86% had the right sign. So rev-vdW-DF2 missed our pass mark (0.2 eV and 25%, with differences under 50% off and 85% right in sign). RPBE met it. Trends between faces are barely tested. No measured case had a halogen, a precursor or a large ligand, or was on Mo or a silicide.", "A random 162 steps were searched again on PET-MAD alone, about three times as hard and from another seed. In rev-vdW-DF2 its top was over 0.1 eV lower (about 14% of a typical barrier) in 24, and that much higher in 11. Only 10 of the lower ones were converged saddles that lead to the products, and those were at most 0.5 eV lower.", "As a test of the program alone, VASP made r²SCAN+rVV10 single points on the same structures for 1099 steps of smaller fragments without spin. Its barriers differed from our DFT code's by a mean 0.004 eV (0.6% of their mean size), and by at most 0.03."], "outcome": "In DFT a rough band between a minimum of the reactants and one of the products showed no saddle above both, so the top is the highest minimum on it.", "top_above_the_reactants_eV": {"rev-vdW-DF2": 0.01, "r²SCAN+rVV10": 0.01, "optB88-vdW": 0.02, "RPBE": 0.01, "range": "0.01 eV, of values near zero (0.01 eV without RPBE)"}, "reaction_energy_eV": {"rev-vdW-DF2": -0.5, "r²SCAN+rVV10": -0.59, "optB88-vdW": -0.51, "RPBE": -0.51, "range": "0.09 eV, 17% of their mean size (0.09 eV without RPBE)", "signs": "agree"}, "rates": {"about": "By transition-state theory, at kT/h over the highest in free energy of the top and the two sides, with no tunnelling, diffusion or count of equivalent paths. Where two fragments meet, a constant is per site, and is to be multiplied by both coverages. The adsorbate's atoms vibrate harmonically on a rigid slab, with imaginary modes and those under 50 cm⁻¹ raised to that, which understates the entropy of what is loosely bound.", "°C": [200, 300, 400], "forward": {"rev-vdW-DF2_zero_point_change_to_the_top_eV": -0.01, "rev-vdW-DF2_prefactor_over_the_top_at_300_°C_per_s": "1.5e+13", "log10_rate_constant_per_s": {"rev-vdW-DF2": [13.0, 13.1, 13.1], "r²SCAN+rVV10": [13.0, 13.1, 13.1], "optB88-vdW": [12.9, 13.1, 13.1], "RPBE": [13.0, 13.1, 13.1], "range": [0.1, 0.0, 0.0], "range_without_RPBE": [0.1, 0.0, 0.0]}}, "backward": {"rev-vdW-DF2_zero_point_change_to_the_top_eV": -0.02, "rev-vdW-DF2_prefactor_over_the_top_at_300_°C_per_s": "1.5e+13", "log10_rate_constant_per_s": {"rev-vdW-DF2": [7.7, 8.7, 9.5], "r²SCAN+rVV10": [6.8, 8.0, 8.8], "optB88-vdW": [7.6, 8.7, 9.4], "RPBE": [7.7, 8.7, 9.4], "range": [0.9, 0.7, 0.7], "range_without_RPBE": [0.9, 0.7, 0.7]}}}, "in_rev-vdW-DF2": {"apart": {"SiHCH3*": "Si to 2 Mo and 2 Si; H to 1 Mo", "SiCH3*": "Si to 2 Mo and 3 Si", "H*": "H to 1 Mo and 1 Si"}, "along_the_path": {"before": {"eV_against_the_top_on_the_structures_mesh": 0.0, "parting_Si5–H6_Å": 1.89, "bonded": "Si to 2 Mo and 2 Si; H to 1 Mo"}, "top": {"eV_against_the_top_on_the_structures_mesh": 0.0, "parting_Si5–H6_Å": 1.89, "bonded": "Si to 2 Mo and 2 Si; H to 1 Mo"}, "after": {"eV_against_the_top_on_the_structures_mesh": -0.23, "parting_Si5–H6_Å": 2.93, "bonded": "Si to 2 Mo and 3 Si; H to 1 Mo and 1 Si"}}, "at_the_top": {"bonds_to_the_slab_Å": {"Si5–Mo(s)": [2.51, 2.65], "Si5–Si(s)": [2.52, 2.59], "H6–Mo(s)": [1.79]}, "own_bonds_Å": {"C1–H2": 1.1, "C1–H3": 1.1, "C1–H4": 1.1, "C1–Si5": 1.88, "Si5–H6": 1.89}, "bader_charge_e": -0.08, "bader_charges_e": {"C1": -0.71, "H2": 0.03, "H3": 0.03, "H4": 0.03, "Si5": 0.89, "H6": -0.36}, "work_function_eV": {"clean": 5.07, "with_it": 4.59}, "d_band_centre_of_the_bonded_atoms_when_clean_eV": -0.19, "largest_move_of_a_slab_atom_Å": 0.34, "wavenumbers_cm-1": "85 106 131 185 198 237 433 504 687 733 770 1223 1389 1396 1639 2943 3021 3032", "structure_Å": "C1 0.00 0.00 2.33; H2 0.09 -1.06 2.59; H3 0.96 0.50 2.53; H4 -0.77 0.46 2.96; Si5 -0.45 0.18 0.51; H6 -0.27 2.05 0.65; Mo(s) 0.86 -0.71 -1.62; Mo(s) -0.49 2.09 -1.12; Si(s) -1.28 -2.04 -0.56; Si(s) -2.88 0.64 0.04"}}, "notes": ["Another path has a saddle in rev-vdW-DF2, at +0.42 eV from this top."], "run_times": ["a search for a fragment's poses with the learned potential PET-MAD (66 atoms): 124 s on 16 vCPUs (AMD EPYC).", "a search for a step's saddles with the learned potential PET-MAD (66 atoms): 799 s on 16 vCPUs (Intel Xeon).", "rev-vdW-DF2 search for a saddle and its ends in our DFT code, with the learned potential PET-MAD choosing the steps, 2 runs (66 atoms): 263 to 1,076 s each on 16 vCPUs (Intel Xeon).", "rev-vdW-DF2 relaxation of a slab in our DFT code (60 atoms): 35 s on 16 vCPUs (Intel Xeon).", "rev-vdW-DF2 single point on a slab in our DFT code, with a search for lower electronic states, 3 runs (60 to 66 atoms): 17 to 202 s each on 16 vCPUs (AMD EPYC).", "r²SCAN+rVV10 single point on a slab in our DFT code, with a search for lower electronic states, 2 runs (60 to 66 atoms): 61 to 68 s each on 16 vCPUs (AMD EPYC).", "optB88-vdW single point on a slab in our DFT code, with a search for lower electronic states, 2 runs (60 to 66 atoms): 88 to 101 s each on 16 vCPUs (Intel Xeon).", "RPBE single point on a slab in our DFT code, with a search for lower electronic states, 2 runs (60 to 66 atoms): 18 to 34 s each on 16 vCPUs (AMD EPYC, Intel Xeon).", "searches for saddles and their ends with a learned potential, and not DFT (66 atoms): 21 s on one shared H100.", "rev-vdW-DF2 force constants of an adsorbate by finite differences in our DFT code (66 atoms): 392 s on 16 vCPUs (AMD EPYC)."]}